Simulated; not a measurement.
{"material": "YMgCu4", "space_group": "F-43m (216)", "method": "Plane-wave PAW DFT in our DFT code, on a perfect, fully ordered crystal, which may really be disordered, or stable only at another pressure or temperature. The main method, r²SCAN, relaxed it at 0 K within its space group, and searched its primitive cell for a lower electronic or magnetic state. Its Fermi surface is in r²SCAN, PBEsol, LAK (the meta-GGA of Lebeda, Aschebrock and Kümmel), HSE06 and r²SCAN with spin–orbit coupling, all from that structure and any moments, with no further search. Spin–orbit coupling is left out unless it's named. The interpolated bands were cut into sheets at a row of energies, for a thermal mean at 295 K, and Chambers's formula was summed over the electrons' semiclassical orbits on them, without magnetic breakdown. Except in any section on phonons, the scattering isn't calculated. Every state is assumed to have either the same mean free path λ or the same relaxation time, whose size then cancels from the weak-field Hall coefficient. In r²SCAN with spin–orbit coupling the sheets are the program's coarser ones, since the run with the usual ones failed. The Hall tensors for assumed scattering in r²SCAN with spin–orbit coupling, at 295 K, and any bands' parts of them, come instead from further runs, in which our own code summed the weak-field limit of Chambers's formula over the sheets' triangles, with no orbits. Those sheets were cut at the usual accuracy, though in r²SCAN with spin–orbit coupling without the program's optional refinement.", "definitions": "The Hall tensor R is that of E = (R B) × J, and is negative for electrons. Its mean is a third of its trace. The Hall density is 1/|eR|, from that mean, and counts the carriers only for a single round pocket. ρλ is the resistivity times an equal path, and its mean is that of the mean conductivity. The Hall mobility is the size of the mean R over the mean resistivity, so in an anisotropic metal it mixes directions. It's left out where the anisotropy is extreme, or puts it above the mobility for every choice of axes. The ballistic conductance is per area of the named plane. x lies along a, y in the plane of a and b, and z at right angles to both.", "tests": "Our tests, as shares of a Hall tensor's largest component (or of 0.5e-10 m³/C, if that is more), for assumed scattering: in the main method, finer meshes and sheets moved about 4,000 metals' tensors at 0 K by a median 0.3%, about one in 100 by over 10%, and the worst by 56%. Our own sum over the triangles stands in for the orbits where the usual sheets failed, where ρλ differs over tenfold between directions, or where the tensors at 0 and 295 K lie very far apart. In PBEsol, VASP with BoltzTraP2 repeated 131 cells of up to 8 atoms within a median 2.5% for equal paths and 5% for equal times, though a tenth were over about 20% off, and the worst 73%. The finer settings moved the mean transverse magnetoresistance at 100 T nm by a median 0.3% of itself and up to 20%, where it's over 0.001%. HSE06's k-mesh is twice as coarse as the others', and neither it nor the phonons' meshes were tested.", "lab_check": "Our Hall coefficients missed their lab check, which was fixed beforehand for equal paths. In 15 nonmagnetic compounds at room temperature, two of them silicides and none an aluminide, the main method's differed from the measured ones by a median 59%, with one sign wrong, and 5 of 14 elements' signs were wrong too. For equal times the compounds' differed by 57%, with no sign wrong. With the phonons' own scattering they differed by 39%, with no sign wrong, in the 14 that gave a value. Most of the measurements are of films or were read off figures, and three doubtful ones were left out. Other studies of three of our worst misses, which we looked for only afterwards, differ from those used by up to tenfold and lie nearer to ours, so these figures may overstate our errors up to twofold.", "series": ["Crystals in F-43m with 4 Cu, 1 Mg and 1 X in the primitive cell: Hall coefficients"], "with_the_phonons'_scattering": "Its phonons weren't calculated, so its stability is unchecked too.", "Hall_coefficient_at_295_K_for_assumed_scattering_1e-10_m3_C": {"r²SCAN": {"equal_mean_free_paths": -0.773, "equal_relaxation_times": -1.08}, "PBEsol": {"equal_mean_free_paths": -0.867, "equal_relaxation_times": -1.62}, "LAK": {"equal_mean_free_paths": -0.544, "equal_relaxation_times": -0.765}, "HSE06": {"equal_mean_free_paths": -1.24, "equal_relaxation_times": -1.37}, "r²SCAN with spin–orbit coupling": {"equal_mean_free_paths": -0.769, "equal_relaxation_times": -1.07}}, "its_mean_for_equal_paths": {"sign": "All 5 methods with a value have it negative, though they share that assumption.", "range_across_methods_1e-10_m3_C": 0.696, "as_percent_of_their_mean_size": 83.0}, "from_that_mean": {"r²SCAN": {"sign": "as of electrons", "Hall_density_1e22_per_cm3": 8.07, "Hall_density_per_atom": 1.24, "Hall_mobility_for_each_nm_of_path_cm2_V_s": 0.587}, "PBEsol": {"sign": "as of electrons", "Hall_density_1e22_per_cm3": 7.2, "Hall_density_per_atom": 1.11, "Hall_mobility_for_each_nm_of_path_cm2_V_s": 0.669}, "LAK": {"sign": "as of electrons", "Hall_density_1e22_per_cm3": 11.5, "Hall_density_per_atom": 1.76, "Hall_mobility_for_each_nm_of_path_cm2_V_s": 0.409}, "HSE06": {"sign": "as of electrons", "Hall_density_1e22_per_cm3": 5.03, "Hall_density_per_atom": 0.772, "Hall_mobility_for_each_nm_of_path_cm2_V_s": 0.955}, "r²SCAN with spin–orbit coupling": {"sign": "as of electrons", "Hall_density_1e22_per_cm3": 8.12, "Hall_density_per_atom": 1.25, "Hall_mobility_for_each_nm_of_path_cm2_V_s": 0.583}}, "by_band_in_r²SCAN_for_equal_paths": {"about": "The bands near the Fermi level, upwards in energy, but for those with next to no part. Two that a screw axis sticks together on a face of the zone count as one.", "bands": [{"percent_of_the_conductivity": 99.3, "part_of_the_mean_Hall_coefficient_1e-10_m3_C": -0.425}, {"percent_of_the_conductivity": 0.7, "part_of_the_mean_Hall_coefficient_1e-10_m3_C": -0.348}]}, "magnetoresistance": {"about": "The rise of the resistivity in a field, in % and to no finer than 0.001, for equal paths. It depends only on the field times the path. A mean is over fields and currents along x, y and z. These values have no lab check.", "transverse_mean": {"r²SCAN": {"100 T nm": 0.93, "1000 T nm": 29.0}, "PBEsol": {"100 T nm": 0.94, "1000 T nm": 29.0}, "LAK": {"100 T nm": 0.87, "1000 T nm": 28.0}, "HSE06": {"100 T nm": 0.96, "1000 T nm": 32.0}, "r²SCAN with spin–orbit coupling": {"100 T nm": 0.92, "1000 T nm": 28.0}}, "longitudinal_mean": {"r²SCAN": {"100 T nm": 0.39, "1000 T nm": 9.1}, "PBEsol": {"100 T nm": 0.38, "1000 T nm": 9.0}, "LAK": {"100 T nm": 0.39, "1000 T nm": 9.0}, "HSE06": {"100 T nm": 0.47, "1000 T nm": 12.0}, "r²SCAN with spin–orbit coupling": {"100 T nm": 0.38, "1000 T nm": 9.1}}}, "Fermi_surface": {"r²SCAN": {"rho_lambda_1e-16_ohm_m2": 13.2, "mean_speed_1e5_m_s": 5.85, "ballistic_conductance_1e15_S_m2": {"(001)": 0.528, "(110)": 0.584, "(111)": 0.585}}, "PBEsol": {"rho_lambda_1e-16_ohm_m2": 12.9, "mean_speed_1e5_m_s": 5.53, "ballistic_conductance_1e15_S_m2": {"(001)": 0.54, "(110)": 0.595, "(111)": 0.592}}, "LAK": {"rho_lambda_1e-16_ohm_m2": 13.3, "mean_speed_1e5_m_s": 5.75, "ballistic_conductance_1e15_S_m2": {"(001)": 0.524, "(110)": 0.58, "(111)": 0.579}}, "HSE06": {"rho_lambda_1e-16_ohm_m2": 13.0, "mean_speed_1e5_m_s": 7.04, "ballistic_conductance_1e15_S_m2": {"(001)": 0.535, "(110)": 0.592, "(111)": 0.6}}, "r²SCAN with spin–orbit coupling": {"rho_lambda_1e-16_ohm_m2": 13.2, "mean_speed_1e5_m_s": 5.8, "ballistic_conductance_1e15_S_m2": {"(001)": 0.527, "(110)": 0.584, "(111)": 0.585}}}, "at_0_K": {"Hall_coefficient_1e-10_m3_C": {"r²SCAN": {"equal_mean_free_paths": -0.804, "equal_relaxation_times": -1.01}}, "largest_change_of_a_component_with_finer_meshes_and_sheets_in_r²SCAN": {"equal_mean_free_paths": {"1e-10_m3_C": 0.005, "percent_of_the_largest_component": 0.6}, "equal_relaxation_times": {"1e-10_m3_C": 0.003, "percent_of_the_largest_component": 0.3}}}, "copper_calculated_likewise": {"Hall_coefficient_at_295_K_1e-10_m3_C": {"with_the_phonons'_scattering": {"r²SCAN": -0.399, "PBEsol": -0.389, "RPBE": -0.477}, "equal_mean_free_paths": {"r²SCAN": -0.357, "PBEsol": -0.358, "LAK": -0.35, "HSE06": -0.375}, "equal_relaxation_times": {"r²SCAN": -0.452, "PBEsol": -0.453, "LAK": -0.444, "HSE06": -0.472}}, "transverse_magnetoresistance_at_100_T_nm_percent": {"r²SCAN": 0.027, "PBEsol": 0.027, "LAK": 0.027, "HSE06": 0.028}}, "structure_in_r²SCAN": {"conventional_cell": {"lengths_A": [7.1682, 7.1682, 7.1682], "angles_deg": [90.0, 90.0, 90.0]}, "primitive_vectors_A": [[0.0, 3.5841, 3.5841], [3.5841, 0.0, 3.5841], [3.5841, 3.5841, 0.0]], "fractional_sites": [["Y", 0.0, 0.0, 0.0], ["Mg", 0.25, 0.25, 0.25], ["Cu", 0.6236, 0.6236, 0.6236], ["Cu", 0.6236, 0.6236, 0.1291], ["Cu", 0.6236, 0.1291, 0.6236], ["Cu", 0.1291, 0.6236, 0.6236]]}, "run_times": ["r²SCAN relaxation of the crystal, with a search for lower electronic states, in our DFT code (6 atoms): 103 s on 32 vCPUs (Intel Xeon).", "r²SCAN Fermi sheets at 295 K, with their orbits in a magnetic field, in our DFT code (6 atoms): 177 s on 16 vCPUs (Intel Xeon).", "r²SCAN Fermi sheets at 0 K, with their orbits in a magnetic field, in our DFT code, 2 runs (6 atoms): 11 to 17 s each on 16 vCPUs (AMD EPYC).", "PBEsol Fermi sheets at 295 K, with their orbits in a magnetic field, in our DFT code (6 atoms): 54 s on 16 vCPUs (AMD EPYC).", "LAK Fermi sheets at 295 K, with their orbits in a magnetic field, in our DFT code (6 atoms): 60 s on 16 vCPUs (AMD EPYC).", "HSE06 Fermi sheets at 295 K, with their orbits in a magnetic field, in our DFT code (6 atoms): 57 s on 16 vCPUs (AMD EPYC).", "r²SCAN with spin–orbit coupling Fermi sheets at 295 K, with their orbits in a magnetic field, in our DFT code, in which at least one calculation stopped for want of memory: 43 s on 16 vCPUs (AMD EPYC).", "r²SCAN with spin–orbit coupling Fermi sheets at 295 K, with their orbits in a magnetic field, in our DFT code (6 atoms): 34 s on 16 vCPUs (Intel Xeon).", "r²SCAN with spin–orbit coupling Fermi sheets at 295 K, for the sum over their triangles, in our DFT code (6 atoms): 49 s on 16 vCPUs (Intel Xeon)."]}